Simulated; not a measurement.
{"formula": "RbInGa2Br8", "space_group": "P-3", "property": "spin–orbit splittings at the band edges", "method": {"name": "r²SCAN with spin–orbit coupling", "program": "dft", "known_error": "In our tests on 11 semiconductors with no atom heavier than tellurium, r²SCAN's split-off energies were typically 5% under the measured ones (in Carrier and Wei, arXiv:cond-mat/0403409), while its gaps are usually too narrow, and its spin splittings have had only one test against measurement (Sakano et al., arXiv:1205.3005)."}, "notes": ["The bands, and so the gap, were made self-consistent with spin–orbit coupling, with no atom moved.", "The crystal has an inversion, which with time reversal keeps every level twofold, so no band's spins are split.", "The remaining notes are on the crystal's structure and ground state.", "The gap of a halide in r²SCAN+rVV10 is typically 25 to 35% too narrow, by our tests."], "structure": {"cell": {"a": 6.743, "c": 10.759}, "sites": [["Rb", "1a", 0, 0, 0], ["In", "1b", 0, 0, 0.5], ["Ga", "2d", "1/3", "2/3", 0.2194], ["Br", "2d", "1/3", "2/3", 0.0028], ["Br", "6g", -0.0017, 0.3437, 0.2883]], "relaxed_in": "r²SCAN+rVV10", "starting_structure": "a calculated one from the Alexandria database"}, "values": {"r²SCAN_gap_without_the_coupling_eV": 3.08, "r²SCAN_gap_with_the_coupling_eV": 3.06, "valence_top_at": "A", "conduction_bottom_at": "A", "valence_spin_splitting_meV": 0, "valence_spin_splitting_coefficient_α_eV_Å": 0, "conduction_spin_splitting_meV": 0, "conduction_spin_splitting_coefficient_α_eV_Å": 0}, "ground_state": {"method": "r²SCAN+rVV10", "program": "dft", "energy_above_hull_meV_per_atom": 26, "magnetic_order": "none"}, "notes_on_the_results": {"notes": ["Without the coupling, neither edge is a threefold level that lies clear of the other bands, so no split-off energy is given."]}, "run_times": {"this_property": ["r²SCAN single point, 2 runs (12 atoms): 7 s (24 k-points) and 15 s (150 k-points) on 4 vCPUs (Intel Xeon).", "r²SCAN single point with band energies, 2 runs (12 atoms, 24 k-points): 8 s (bands at 5 k-points) and 11 s (bands at 30 k-points) on 4 vCPUs (Intel Xeon).", "r²SCAN+SOC single point with band energies (12 atoms, 24 k-points, with a search for the band edges over many further k-points): 7 s on 16 vCPUs (AMD EPYC).", "Together these used 4.6 vCPU-minutes."]}}